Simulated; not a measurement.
{"formula": "CrRh", "space_group": "C2/m", "property": "magnetocrystalline anisotropy and orbital moments", "method": {"name": "r²SCAN with spin–orbit coupling, in the projected form, by second variation, summed by tetrahedra", "program": "dft", "known_error": "On 20 ferromagnetic metals in our tests, given their measured structures and orders, it had the measured easy direction for 16 and the anisotropy constant within a factor of two for 10, but another order can reverse its sign. r²SCAN has no unique form for spins that can tilt. On 60 random magnets with small cells, in the DFT code but with smearing, older PAW data and coarser k-meshes, the spin–orbit part in its multicollinear form, which we trust less, differed from the projected form's by a median of 21%, and had the other sign for 6. In the projected form, second variation came within 10% of self-consistent runs for 56 of the 58 of those that had both."}, "notes": ["These values belong to the calculated collinear order, which may well not be the real one, and another order would have others.", "The anisotropy is for 0 K, and includes the dipolar energy. We haven't tested the orbital moments against measurements.", "The remaining notes are on the crystal's structure and ground state.", "r²SCAN can give a metal moments that are too large, or that the real one lacks, and can choose the wrong order.", "r²SCAN's large moments on Cr made several metals' volumes over 5% too large in our tests."], "caution": "The crystal's structure or ground state is in some doubt; see the notes after the results.", "values": {"anisotropy_constant_MJ_per_m3": 1.42, "anisotropy_energy_meV_per_magnetic_atom": 0.24, "easy_axis": "[−0.14 1 −0.51]", "hard_axis": "[0.15 1 0.86]", "direction_is_clear_of_the_k_point_error": true, "orbital_moments_μB": {"spins along [−0.14 1 −0.51]": {"Cr": 0.008, "Rh": 0.012}, "spins along [1 0.37 0.05]": {"Cr": 0.0, "Rh": 0.01}}}, "structure": {"cell": {"a": 9.741, "b": 2.713, "c": 4.635, "beta": 117.26}, "sites": [["Cr", "4i", 0.1226, 0, 0.2861], ["Rh", "4i", 0.3728, 0, 0.21]], "relaxed_in": "r²SCAN", "starting_structure": "a calculated one from the Alexandria database"}, "ground_state": {"method": "r²SCAN", "program": "dft", "energy_above_hull_meV_per_atom": null, "magnetic_order": "antiferromagnetic"}, "notes_on_the_results": {"notes": ["In the calculated order, spins are opposed in all of the Cr–Cr pairs at 2.63 Å and in 3/4 at 2.72 Å. The real crystal's pattern can be another.", "Spin–orbit coupling is added to the collinear state by second variation. In r²SCAN the spin moments within atomic spheres are Cr ±2.90, Rh ±0.13 μB.", "The easiest direction is [−0.14 1 −0.51]. Spins along [1 0.37 0.05] cost 0.241 meV per magnetic atom more, and along [0.15 1 0.86], the hardest, 0.520. The barrier between the first two is K = 1.42 MJ/m³, to within about 0.04 from the k-points and how they are summed. The order has less symmetry than the crystal, and this is for the domain whose spins are reversed by the shortest step along [110] and kept by that along [1 −1 0].", "In meV per magnetic atom, the energy along [1 0.37 0.05] less that along [−0.14 1 −0.51] is made of +0.263 from spin–orbit coupling in second variation with smearing, −0.007 from removing the smearing and −0.015 from the dipolar fields between the atoms (without a sample's shape). Half the change in each element's spin–orbit energy is Cr +0.008, Rh +0.251. That splits what two elements cause together equally between them, and would add up to the first part if second order were exact.", "Orbital moments are means over a site's atoms, projected on orthogonalised (Löwdin) atomic orbitals, in second variation, and positive where parallel to the atom's spin.", "The dipolar part is summed over the spin density of the run without spin–orbit coupling. It leaves out each atom's field on itself, taking an atom to be all the points that lie nearest to it. With touching spheres as the atoms, it would be −0.014 meV per magnetic atom, in place of −0.015.", "In its projected form, r²SCAN sees the spin density only along the direction that is being tested, so a tilt of the spins away from that direction has no exchange field.", "The finest k-mesh has 3,136 points. The directions' energies are summed on it by tetrahedra, which have no smearing but converge more slowly with the k-mesh. The density, the spin and orbital moments and the elements' shares have a Gaussian smearing of 0.1 eV. The PAW data and the cutoff, of 528 eV, are the defaults of the DFT code.", "The remaining notes are on the crystal's structure and ground state.", "In its magnetic order, a distortion strains the crystal by up to 0.6% and shifts atoms by up to 0.06 Å, which is averaged out in the structure that is given.", "The energy above the hull isn't given."]}, "run_times": {"this_property": ["r²SCAN single point (8 atoms, 392 k-points, spin-polarised): 18 s on 8 vCPUs (Intel Xeon).", "NumPy and SciPy, dipolar sum over the spin density: 1 s on 8 vCPUs (Intel Xeon).", "r²SCAN single point with force-theorem magnetic anisotropy, continued from the converged state (8 atoms, 392 k-points, 3,136-point k-mesh for the non-self-consistent bands, spin-polarised): 7.0 min on 8 vCPUs (Intel Xeon).", "Together these used 58 vCPU-minutes."]}}